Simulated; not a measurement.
{"formula": "Hf3O3N2", "space_group": "Cm", "property": "infrared spectrum", "method": {"name": "r²SCAN, from the harmonic vibrations at Γ and the Born charges", "program": "dft", "known_error": "In our tests of r²SCAN on 200 measured infrared and Raman lines of 41 crystals, half of the frequencies were within 1.6% and nine in ten within 7%, soft ones worst, but no intensity was compared with a measurement."}, "notes": ["By symmetry, the optical modes are 30A′ + 15A″, seen in both Raman and infrared spectra.", "Only a few kinds of bond are examined in naming a mode's motion, so it may also stretch others.", "The lines are at their harmonic, transverse frequencies. Stability away from Γ wasn't calculated. Intensities are areas, averaged over directions and for a mole of the formula as it's written. A relative one has the largest as 100. Brackets give the direction of the field that is absorbed. Only the main shares of the kinetic energy are given.", "The values leave out spin–orbit coupling.", "The remaining notes are on the crystal's structure and ground state.", "The gap in r²SCAN is typically 20 to 30% too narrow, by our tests."], "caution": "The crystal's structure or ground state is in some doubt; see the notes after the results.", "values": {"infrared_active_lines": 45, "strongest_line_cm-1": 452, "its_intensity_km_per_mol": 3200, "total_intensity_km_per_mol": 11235, "highest_polar_longitudinal_frequency_cm-1": 865, "lines": [{"frequency_cm-1": 86, "symmetry": "A″ (∥ b)", "relative_intensity": 0, "raman_active": true, "kinetic_energy": "Hf 89%"}, {"frequency_cm-1": 87, "symmetry": "A′ (⊥ b)", "relative_intensity": 0, "raman_active": true, "kinetic_energy": "Hf 90%"}, {"frequency_cm-1": 91, "symmetry": "A″ (∥ b)", "relative_intensity": 0, "raman_active": true, "kinetic_energy": "Hf 94%"}, {"frequency_cm-1": 103, "symmetry": "A′ (⊥ b)", "relative_intensity": 0, "raman_active": true, "kinetic_energy": "Hf 94%"}, {"frequency_cm-1": 120, "symmetry": "A′ (⊥ b)", "relative_intensity": 0, "raman_active": true, "kinetic_energy": "Hf 98%"}, {"frequency_cm-1": 124, "symmetry": "A″ (∥ b)", "relative_intensity": 0, "raman_active": true, "kinetic_energy": "Hf 96%"}, {"frequency_cm-1": 133, "symmetry": "A″ (∥ b)", "relative_intensity": 0, "raman_active": true, "kinetic_energy": "Hf 87%"}, {"frequency_cm-1": 140, "symmetry": "A′ (⊥ b)", "relative_intensity": 0, "raman_active": true, "kinetic_energy": "Hf 93%"}, {"frequency_cm-1": 144, "symmetry": "A″ (∥ b)", "relative_intensity": 0, "raman_active": true, "kinetic_energy": "Hf 80%, O 19%"}, {"frequency_cm-1": 148, "symmetry": "A′ (⊥ b)", "relative_intensity": 0, "raman_active": true, "kinetic_energy": "Hf 97%"}, {"frequency_cm-1": 166, "symmetry": "A″ (∥ b)", "relative_intensity": 0, "raman_active": true, "kinetic_energy": "O 60%, Hf 27%"}, {"frequency_cm-1": 171, "symmetry": "A′ (⊥ b)", "relative_intensity": 0, "raman_active": true, "kinetic_energy": "Hf 94%"}, {"frequency_cm-1": 175, "symmetry": "A′ (⊥ b)", "relative_intensity": 0, "raman_active": true, "kinetic_energy": "Hf 89%"}, {"frequency_cm-1": 200, "symmetry": "A″ (∥ b)", "relative_intensity": 0, "raman_active": true, "kinetic_energy": "O 82%"}, {"frequency_cm-1": 204, "symmetry": "A′ (⊥ b)", "relative_intensity": 2, "raman_active": true, "kinetic_energy": "Hf 97%"}, {"frequency_cm-1": 220, "symmetry": "A′ (⊥ b)", "relative_intensity": 0, "raman_active": true, "kinetic_energy": "Hf 97%"}, {"frequency_cm-1": 238, "symmetry": "A″ (∥ b)", "relative_intensity": 0, "raman_active": true, "kinetic_energy": "O 83%"}, {"frequency_cm-1": 244, "symmetry": "A′ (⊥ b)", "relative_intensity": 0, "raman_active": true, "kinetic_energy": "Hf 91%"}, {"frequency_cm-1": 270, "symmetry": "A″ (∥ b)", "relative_intensity": 4, "raman_active": true, "kinetic_energy": "N 60%, O 35%"}, {"frequency_cm-1": 276, "symmetry": "A′ (⊥ b)", "relative_intensity": 56, "raman_active": true, "kinetic_energy": "O 68%, N 19%", "motion": "stretches Hf–O"}, {"frequency_cm-1": 315, "symmetry": "A′ (⊥ b)", "relative_intensity": 17, "raman_active": true, "kinetic_energy": "O 81%", "motion": "stretches Hf–O"}, {"frequency_cm-1": 325, "symmetry": "A′ (⊥ b)", "relative_intensity": 3, "raman_active": true, "kinetic_energy": "O 82%", "motion": "stretches Hf–O"}, {"frequency_cm-1": 343, "symmetry": "A′ (⊥ b)", "relative_intensity": 8, "raman_active": true, "kinetic_energy": "O 84%", "motion": "stretches Hf–O"}, {"frequency_cm-1": 380, "symmetry": "A′ (⊥ b)", "relative_intensity": 38, "raman_active": true, "kinetic_energy": "O 66%, N 26%", "motion": "stretches Hf–O"}, {"frequency_cm-1": 399, "symmetry": "A′ (⊥ b)", "relative_intensity": 11, "raman_active": true, "kinetic_energy": "O 84%", "motion": "stretches Hf–O"}, {"frequency_cm-1": 420, "symmetry": "A′ (⊥ b)", "relative_intensity": 2, "raman_active": true, "kinetic_energy": "O 82%, N 15%", "motion": "stretches Hf–O"}, {"frequency_cm-1": 452, "symmetry": "A″ (∥ b)", "relative_intensity": 100, "raman_active": true, "kinetic_energy": "O 69%, N 24%", "motion": "stretches Hf–O"}, {"frequency_cm-1": 456, "symmetry": "A′ (⊥ b)", "relative_intensity": 7, "raman_active": true, "kinetic_energy": "O 84%", "motion": "stretches Hf–O"}, {"frequency_cm-1": 477, "symmetry": "A′ (⊥ b)", "relative_intensity": 2, "raman_active": true, "kinetic_energy": "O 56%, N 41%", "motion": "stretches Hf–O"}, {"frequency_cm-1": 487, "symmetry": "A′ (⊥ b)", "relative_intensity": 12, "raman_active": true, "kinetic_energy": "O 56%, N 40%", "motion": "stretches Hf–O"}, {"frequency_cm-1": 499, "symmetry": "A″ (∥ b)", "relative_intensity": 10, "raman_active": true, "kinetic_energy": "O 75%, N 21%", "motion": "stretches Hf–O"}, {"frequency_cm-1": 522, "symmetry": "A′ (⊥ b)", "relative_intensity": 29, "raman_active": true, "kinetic_energy": "N 55%, O 42%", "motion": "stretches Hf–O and Hf–N"}, {"frequency_cm-1": 535, "symmetry": "A′ (⊥ b)", "relative_intensity": 4, "raman_active": true, "kinetic_energy": "O 50%, N 48%", "motion": "stretches Hf–O and Hf–N"}, {"frequency_cm-1": 548, "symmetry": "A″ (∥ b)", "relative_intensity": 2, "raman_active": true, "kinetic_energy": "N 63%, O 33%", "motion": "stretches Hf–N"}, {"frequency_cm-1": 553, "symmetry": "A′ (⊥ b)", "relative_intensity": 5, "raman_active": true, "kinetic_energy": "N 65%, O 33%", "motion": "stretches Hf–N"}, {"frequency_cm-1": 556, "symmetry": "A′ (⊥ b)", "relative_intensity": 0, "raman_active": true, "kinetic_energy": "N 72%, O 27%", "motion": "stretches Hf–N"}, {"frequency_cm-1": 584, "symmetry": "A′ (⊥ b)", "relative_intensity": 2, "raman_active": true, "kinetic_energy": "N 82%, O 17%", "motion": "stretches Hf–N"}, {"frequency_cm-1": 615, "symmetry": "A″ (∥ b)", "relative_intensity": 10, "raman_active": true, "kinetic_energy": "O 59%, N 39%", "motion": "stretches Hf–O and Hf–N"}, {"frequency_cm-1": 631, "symmetry": "A″ (∥ b)", "relative_intensity": 0, "raman_active": true, "kinetic_energy": "N 62%, O 37%", "motion": "stretches Hf–N and Hf–O"}, {"frequency_cm-1": 657, "symmetry": "A′ (⊥ b)", "relative_intensity": 4, "raman_active": true, "kinetic_energy": "N 49%, O 48%", "motion": "stretches Hf–O and Hf–N"}, {"frequency_cm-1": 681, "symmetry": "A″ (∥ b)", "relative_intensity": 0, "raman_active": true, "kinetic_energy": "N 81%, O 18%", "motion": "stretches Hf–N"}, {"frequency_cm-1": 687, "symmetry": "A′ (⊥ b)", "relative_intensity": 1, "raman_active": true, "kinetic_energy": "N 69%, O 29%", "motion": "stretches Hf–N and Hf–O"}, {"frequency_cm-1": 729, "symmetry": "A′ (⊥ b)", "relative_intensity": 0, "raman_active": true, "kinetic_energy": "O 77%, N 21%", "motion": "stretches Hf–O"}, {"frequency_cm-1": 741, "symmetry": "A′ (⊥ b)", "relative_intensity": 10, "raman_active": true, "kinetic_energy": "O 61%, N 38%", "motion": "stretches Hf–O"}, {"frequency_cm-1": 822, "symmetry": "A′ (⊥ b)", "relative_intensity": 9, "raman_active": true, "kinetic_energy": "N 85%", "motion": "stretches Hf–N"}]}, "structure": {"cell": {"a": 10.568, "b": 3.988, "c": 10.609, "beta": 90.64}, "sites": [["Hf", "2a", 0, 0, 0], ["Hf", "2a", 0.0063, 0, 0.3844], ["Hf", "2a", 0.055, 0, 0.6908], ["Hf", "2a", 0.6798, 0, 0.1912], ["Hf", "2a", 0.7188, 0, 0.4992], ["Hf", "2a", 0.7263, 0, 0.8844], ["O", "2a", 0.1095, 0, 0.1823], ["O", "2a", 0.5532, 0, 0.0202], ["O", "2a", 0.6149, 0, 0.6883], ["O", "2a", 0.8179, 0, 0.3276], ["O", "2a", 0.9054, 0, 0.8198], ["O", "2a", 0.9073, 0, 0.5551], ["N", "2a", 0.1588, 0, 0.8652], ["N", "2a", 0.1623, 0, 0.5205], ["N", "2a", 0.5637, 0, 0.3606], ["N", "2a", 0.8168, 0, 0.0552]], "relaxed_in": "r²SCAN", "starting_structure": "a calculated one from the Alexandria database"}, "ground_state": {"method": "r²SCAN", "program": "dft", "energy_above_hull_meV_per_atom": 58, "magnetic_order": "none"}, "notes_on_the_results": {"notes": ["The Born charges, as means over directions and each element's atoms, are 4.91 for Hf, −2.65 for O and −3.39 for N. A line's dipole needn't follow from the mean Born charges, since their principal values run from 3.77 to 6.98 for Hf, from −4.29 to −0.82 for O and from −5.35 to −1.17 for N.", "The remaining notes are on the crystal's structure and ground state.", "The crystal lies 58 meV per atom above another structure of this formula, one from our own calculations in space group Cmc2_1."]}, "run_times": {"this_property": ["r²SCAN DFPT Γ-point phonons, permittivity and Born charges with their ground state (16 atoms, 48 k-points, further k-points of its own for the field's response): 94 s on 16 vCPUs (Intel Xeon)."]}}